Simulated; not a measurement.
{"formula": "CoNi3Cu2", "space_group": "P-3m1", "property": "electric field gradients and quadrupole couplings", "method": {"name": "r²SCAN", "program": "our DFT code", "known_error": "In our tests on 74 crystals, none a known magnet or with a U, 83 quadrupole couplings lay typically 10% from the measured ones, but small ones can be far off, and in four salts with nearly degenerate d orbitals Fe's Mössbauer splittings were mostly 1.6 to 3 times too large."}, "notes": ["The gradients are for atoms at rest. Vzz is the tensor's principal value of largest size. A coupling is the size of eQVzz/h, for the isotope's tabulated quadrupole moment Q (Stone, IAEA, INDC(NDS)-0833, 2021). A site's number counts its element's sites in the structure's order.", "The gradient at Ni is less sure than the known error says. In our repeats of gradients over 0.3 × 10²¹ V/m² that passed our other checks, our DFT code's and VASP's sizes differed by over a quarter at 17 of 48 sites of Ni and 12 of 44 of Ir, against 4% of all others.", "The gradients are those of the magnetic state, whose order, uneven filling of the orbitals or slight distortion can give a site a gradient or an asymmetry that the structure's symmetry forbids. Where it makes a site's atoms differ, the largest is given. An NQR line leaves out the hyperfine field of that order, which would split it.", "The remaining notes are on the crystal's structure and ground state.", "r²SCAN puts the magnetic metals Cr, Fe and Co too low in energy beside many of their compounds, so one that has been made can seem unstable, most of all where that element is among its competing phases.", "r²SCAN can give a metal moments that are too large, or that the real one lacks, and can choose the wrong order."], "caution": "Some of these results are doubtful; see the notes after them.", "structure": {"cell": {"a": 4.957, "c": 6.147}, "sites": [["Co", "2d", "1/3", "2/3", 0.3424], ["Ni", "6i", 0.167, 0.833, 0.6628], ["Cu", "1a", 0, 0, 0], ["Cu", "3e", 0.5, 0, 0]], "relaxed_in": "r²SCAN", "starting_structure": "a calculated one from the Alexandria database"}, "values": {"sites": {"Co": {"Vzz_1e21_V_per_m2": 0.26, "asymmetry": 0.0, "isotope": "59Co", "quadrupole_coupling_size_MHz": 2.66, "highest_NQR_line_MHz": 0.571}, "Ni": {"Vzz_1e21_V_per_m2": -1.72, "asymmetry": 0.56, "isotope": "61Ni", "quadrupole_coupling_size_MHz": 6.72, "highest_NQR_line_MHz": 3.53}, "Cu1": {"Vzz_1e21_V_per_m2": -0.45, "asymmetry": 0.0, "Vzz_axis": "along c", "isotope": "63Cu", "quadrupole_coupling_size_MHz": 2.42, "highest_NQR_line_MHz": 1.21}, "Cu2": {"Vzz_1e21_V_per_m2": -0.5, "asymmetry": 0.89, "Vzz_axis": "at 59° to its shortest bond (to Cu)", "isotope": "63Cu", "quadrupole_coupling_size_MHz": 2.66, "highest_NQR_line_MHz": 1.5}}}, "ground_state": {"method": "r²SCAN", "program": "our DFT code", "energy_above_hull_meV_per_atom": 59, "magnetic_order": "ferromagnetic", "kind_of_order_is_decided_in_this_method": false}, "notes_on_the_results": {"notes": ["At Cu1, a coarser mesh of k-points changes the gradient by 16%.", "At Cu2, a coarser mesh of k-points changes the gradient by 13%.", "By Löwdin's projections, Cu1's d orbitals hold 9.78 electrons, and dxy + dx²−y² − (dxz + dyz)/2 − dz² is +0.01, with z along the axis of Vzz; Cu2's d orbitals hold 9.77 electrons, and dxy + dx²−y² − (dxz + dyz)/2 − dz² is 0.00, with z along the axis of Vzz. These counts move charge from anions to cations, so they compare only between sites with like neighbours, and to about 0.03 electron. A positive imbalance makes Vzz more positive, but uneven p orbitals, which aren't counted, often outweigh it.", "At Co and Ni, a coarser mesh of k-points may change the gradient by up to a quarter, or by 0.04 × 10²¹ V/m² where it is small.", "Where the asymmetry is near 1, Vzz's sign and axis say little.", "The remaining notes are on the crystal's structure and ground state.", "The magnetic order is undecided, since the lowest states are too close to rank with confidence."]}, "run_times": {"this_property": ["Our DFT code, r²SCAN single point with electric field gradients, 2 runs (12 atoms, spin-polarised): 56 s (1,764 k-points) and 66 s (800 k-points) on 16 vCPUs.", "Our DFT code, r²SCAN single point (12 atoms, 800 k-points, spin-polarised): 37 s on 16 vCPUs (AMD EPYC).", "Together these used 42 vCPU-minutes."]}}